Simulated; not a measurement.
{"formula": "ZnTaO3F", "space_group": "P-1", "property": "point defect", "of": {"defect": "Zn on Ta's site"}, "method": {"name": "r²SCAN supercell at one k-point, searched from several starting structures in PBEsol, corrected for its size, and set against HSE06's band edges", "program": "VASP 6.6.1, with our DFT code for the band edges and the permittivity, and pydefect 0.10.1 for the correction"}, "notes": ["Charges from −1 to −3 were calculated, in a supercell of 72 atoms whose images lie 9.9 Å apart. There, at one mean-value k-point, away from Γ, VASP relaxed eleven defect structures with PBEsol, and then, with r²SCAN, the best at each charge that the defect held. A relaxation stops, often at its first step in the second functional, once it is predicted to gain under 4 meV more in the first or 8 meV in the second, and that gain is counted. One that runs out of steps may have up to 50 meV left. The size correction (after Kumagai and Oba) uses a static permittivity of 8.0 to 17.6 by axis.", "The band edges are HSE06's, by our DFT code, 6.0 eV apart. Aligned by the mean electrostatic potential, HSE06's valence-band top lies 0.87 eV below r²SCAN's, and its conduction-band bottom 0.38 eV above r²SCAN's, whose gap is 4.72 eV with the supercell's settings. These values leave out spin–orbit coupling, which narrows the ground state's gap by 0.02 eV. Unless it is said below, a deep level stays put while those edges move, so its depth changes by that edge's shift.", "No charge more negative than −3 was calculated, so any level at which this Zn takes electrons into its own s shell is missing. Each charge's spin was chosen at a k-point that splits degenerate levels, and in PBEsol unless another came close there, so a higher one may be the true one. Only the nearest neighbours are listed, so longer bonds may be left out.", "The remaining notes are on the crystal's structure and ground state.", "In a wide-gap oxide of Ti, V, Nb, Ta, Mo or W, the gap in r²SCAN is typically 0 to 15% below the measured edge of absorption, by our tests."], "caution": "Some of these results are doubtful; see the notes after them.", "structure": {"cell": {"a": 3.788, "b": 6.655, "c": 6.503, "alpha": 69.05, "beta": 88.51, "gamma": 87.3}, "sites": [["Zn", "2i", 0.1253, 0.3488, 0.2076], ["Ta", "2i", 0.2494, 0.1603, 0.7856], ["O", "2i", 0.212, 0.384, 0.9021], ["O", "2i", 0.2431, 0.3097, 0.4955], ["O", "2i", 0.2504, 0.9191, 0.1417], ["F", "2i", 0.2679, 0.8665, 0.739]], "relaxed_in": "r²SCAN", "starting_structure": "a calculated one from the Open Quantum Materials Database"}, "values": {"stable_charges": null, "transition_levels": null, "formation_energy_with_fermi_level_at_valence_band_top_eV": null, "formation_energy_with_fermi_level_in_mid_gap_eV": null}, "ground_state": {"method": "r²SCAN", "program": "our DFT code", "energy_above_hull_meV_per_atom": 33, "magnetic_order": "none"}, "notes_on_the_results": {"notes": ["The defect's levels aren't settled, since at a charge of −1 a run didn't finish or didn't settle.", "The study goes on without counting those runs of the defect, so none of the numbers below is settled. As the Fermi level rises through the gap, the defect's charge goes from 0 to −1, then −2, then −3. (0/−1) isn't settled: at a charge of 0, a further hole may well be held like the one before it, but this method can't show by how much. (−1/−2) lies 1.58 eV above the valence-band top and 4.40 eV below the conduction-band bottom. (−2/−3) lies 3.54 eV above the valence-band top and 2.44 eV below the conduction-band bottom. It isn't known whether the defect can turn positive.", "At a charge of −3, it has 4 O at 1.85 to 2.09 Å, where Ta had 4 O at 1.79 to 1.99 Å and 1 F at 2.08 Å (of which 1 F is now 2.32 Å away), and lies 0.3 Å off the site, and one Zn atom has moved 0.8 Å towards the defect's site. At a charge of −2, with one unpaired electron and 90% of the atoms' spin on one O, it has 4 O at 1.94 to 2.04 Å and 1 F at 2.23 Å, where Ta had 4 O at 1.79 to 1.99 Å and 1 F at 2.08 Å, and one Zn atom has moved 0.8 Å towards the defect's site. At a charge of −1, with two unpaired electrons and 44% of the atoms' spin on one O, it has 4 O at 1.95 to 2.04 Å and 1 F at 2.19 Å, where Ta had 4 O at 1.79 to 1.99 Å and 1 F at 2.08 Å, and one Zn atom has moved 0.7 Å towards the defect's site.", "Formation energy, not settled: 2.45 eV with the Fermi level in mid-gap (6.65 eV or less at the valence-band top and −5.96 eV at the conduction-band bottom), under the conditions of growth that favour the defect most, with chemical potentials, counted from the elements at 0 K, of −2.18 eV for Zn and −8.18 eV for Ta, in equilibrium with O₂ gas at 1000 K and 1 bar, solid ZnTa₂O₆ from the Materials Project and solid Zn₃Ta₂O₈ from the Materials Project. Under the conditions that favour it least, it costs 3.41 eV more. Where the energy is below zero, the defect would form until it had moved the Fermi level. These energies put the crystal 33 meV per atom above its competing phases of other formulas, so it is taken as level with them, which narrows the chemical potentials' range or fixes them.", "At a charge of −3 the defect can capture a hole from the valence-band top, which frees 3.54 eV. Its luminescence isn't settled, since its levels aren't, so these numbers are only for information. The atoms then move, by 3.2 amu^½ Å in mass-weighted distance, and give 1.04 eV to phonons, so the emission peaks at 2.50 eV. Of that relaxation, 0.39 eV is the correction for the cell's size, mostly for the ions' polarisation beyond it. The motion and its forces are only those within the cell. By the forces that set off that motion, the phonons' mean energy is 45 meV, and so the Huang–Rhys factor is 23. That makes the band 0.51 eV wide at half its height in the cold, and 0.61 eV at 300 K. The two states' parabolas cross 1.5 eV up, which is the classical barrier to capture without light. Any error in HSE06's gap passes into these energies.", "At a charge of −1 at least one starting structure didn't settle, or rearranged the whole cell, and is left out."], "on_the_method": {"known_error": "This sort of defect wasn't checked systematically, but donors' levels deeper than 0.1 eV were 0.4 eV from measured ones on average, and anion vacancies' 0.6 eV; formation energies were 0.5 eV off for Schottky and Frenkel pairs, nearly all in halides, and a like calculation of neutral oxygen vacancies was 0.8 eV off."}}, "run_times": {"this_property": ["Our DFT code, r²SCAN single point (12 atoms, 54 k-points): 10 s on 4 vCPUs (AMD EPYC).", "Our DFT code, HSE06 single point with band energies (12 atoms, 45 k-points, bands at 8 k-points): 94 s on 16 vCPUs (AMD EPYC).", "Our DFT code, r²SCAN single point with band energies (12 atoms, 128 k-points, bands at 4 k-points): 14 s on 4 vCPUs (AMD EPYC).", "Our DFT code, r²SCAN DFPT Γ-point phonons, permittivity and Born charges with their ground state (12 atoms, 54 k-points, further k-points of its own for the field's response): 24 s on 16 vCPUs (AMD EPYC).", "pydefect, finite-size charge corrections, 15 runs: 2 to 3 s each on 4 vCPUs, summing to 36 s.", "Its runs, timed or not, include those on the perfect crystal, and any on an element, but not those behind its hull of competing phases."]}}